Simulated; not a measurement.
{"formula": "La(CN2)Cl", "space_group": "P2_1/m", "property": "point defect", "of": {"defect": "interstitial Cl"}, "method": {"name": "r²SCAN supercell at one k-point, searched from several starting structures in PBEsol, corrected for its size, and set against HSE06's band edges", "program": "VASP 6.6.1, with our DFT code for the band edges and the permittivity, and pydefect 0.10.1 for the correction"}, "notes": ["Charges from +1 to −1 were calculated, in a supercell of 60 atoms whose images lie 9.7 Å apart. There, at one mean-value k-point, away from Γ, VASP relaxed nine defect structures with PBEsol, and then, with r²SCAN, the best at each charge that the defect held. A relaxation stops, often at its first step in the second functional, once it is predicted to gain under 4 meV more in the first or 8 meV in the second, and that gain is counted. One that runs out of steps may have up to 50 meV left. The size correction (after Kumagai and Oba) uses a static permittivity of 11.7 to 17.7 by axis.", "Only its likeliest places were calculated, so a lower one may have been missed. Only the nearest neighbours are listed, so longer bonds may be left out. HSE06 often makes so wide a gap too narrow, by a few tenths of an eV or, in the widest, by over 2 eV, so levels may lie further from one edge or both than is given, and one just inside the true gap may be missed. The edges' error also passes into the formation energies of charged states, and of those with a shallow or localised carrier.", "The remaining notes are on the crystal's structure and ground state.", "The gap in r²SCAN is typically 20 to 30% too narrow, by our tests."], "caution": "Some of these results are doubtful; see the notes after them.", "values": {"host_band_gap_eV": 4.66, "stable_charges": [1, -1], "further_charges_may_be_stable": true, "transition_levels": [{"charges": "+1/-1", "above_valence_band_eV": 1.41, "below_conduction_band_eV": 3.25}], "formation_energy_with_fermi_level_at_valence_band_top_eV": {"+1": 4.38, "-1": 7.2}, "formation_energy_with_fermi_level_in_mid_gap_eV": 4.87, "growth_for_these_energies": {"chemical_potentials_from_elements_at_0_K_eV": {"Cl": -2.79}, "in_equilibrium_with": ["elemental C", "solid La₂NCl₃ from the Materials Project", "solid La₂(CN₂)NCl from the Materials Project"]}}, "structure": {"cell": {"a": 5.338, "b": 4.035, "c": 7.589, "beta": 100.43}, "sites": [["La", "2e", 0.1781, 0.25, 0.236], ["C", "2e", 0.3466, 0.25, 0.8588], ["N", "2e", 0.1225, 0.25, 0.881], ["N", "2e", 0.5676, 0.25, 0.841], ["Cl", "2e", 0.7445, 0.25, 0.4567]], "relaxed_in": "r²SCAN", "starting_structure": "a measured one from the Crystallography Open Database"}, "ground_state": {"method": "r²SCAN", "program": "our DFT code", "energy_above_hull_meV_per_atom": 0, "magnetic_order": "none"}, "notes_on_the_results": {"notes": ["Aligned by the mean electrostatic potential, HSE06's valence-band top lies 0.47 eV below r²SCAN's, and its conduction-band bottom 0.47 eV above r²SCAN's, whose gap is 3.72 eV with the supercell's settings. Unless it is said below, a deep level stays put while those edges move, so its depth changes by that edge's shift.", "The level (+1/−1) takes more than one electron at once, but there the charge 0 lies 0.07 eV higher with its hole self-trapped (and its self-interaction taken out), so near that a negative U isn't shown.", "At a charge of −1, it has 3 C at 2.56 to 2.64 Å, 6 N at 2.61 to 2.87 Å, 4 La at 2.76 to 3.15 Å and 1 Cl at 3.12 Å, and one N atom has moved 1.0 Å away from it. At a charge of +1, it has 2 N at 1.98 Å.", "By these energies the crystal can't form from Cl₂ and N₂ at 1000 K and 1 bar (−1.20 eV for Cl and −1.03 eV for N), so the growth that needs the least of those gases is taken, whether or not it is the best. From its element at 0 K, whatever else that would form, it costs 2.79 eV less.", "The following capture's numbers are only for information, and aren't settled, since one of its two states is never stable. At a charge of 0 the defect can capture an electron from the conduction-band bottom, which frees 3.33 eV. The atoms then move, by 9.9 amu^½ Å in mass-weighted distance, and give 1.14 eV to phonons, so the emission peaks at 2.18 eV. Of that relaxation, 0.31 eV is the correction for the cell's size, mostly for the ions' polarisation beyond it. The motion and its forces are only those within the cell. By the forces that set off that motion, the phonons' mean energy is 88 meV, and so the Huang–Rhys factor is 13. That makes the band 0.75 eV wide at half its height in the cold, and 0.77 eV at 300 K. The two states' parabolas cross 1.0 eV up, which is the classical barrier to capture without light. Any error in HSE06's gap passes into these energies. This capture is at the level (0/−1), 1.34 eV above the valence-band top and 3.33 eV below the conduction-band bottom. That isn't among the levels above, since the state at a charge of 0 misses being stable by 0.07 eV where it comes nearest. In that state the hole traps itself. 35% of its orbital is on one N, with 30% in all on two Cl, 11% on another N and 6% on one C nearby. The first N's bond to C, of 1.21 Å, lengthens by 0.01 Å, and its 2 bonds to La, of 2.56 to 2.68 Å, change by between −0.08 and +1.31 Å. The N moves 1.02 Å relative to those neighbours.", "Much of the conduction-band bottom lies on La, whose 4f levels r²SCAN misplaces, so the defect's levels are less sure than usual.", "With the Fermi level at the valence-band top, the formation energy is 5.86 eV at a charge of 0. By these runs that charge is never stable."], "on_the_method": {"known_error": "This sort of defect wasn't checked systematically, but donors' levels deeper than 0.1 eV were 0.4 eV from measured ones on average, and anion vacancies' 0.6 eV; formation energies were 0.5 eV off for Schottky and Frenkel pairs, nearly all in halides, and a like calculation of neutral oxygen vacancies was 0.8 eV off."}}, "run_times": {"this_property": ["Our DFT code, r²SCAN single point (10 atoms, 60 k-points): 7 s on 4 vCPUs (Intel Xeon 6975P-C).", "Our DFT code, HSE06 single point with band energies (10 atoms, 36 k-points, bands at 3 k-points): 48 s on 16 vCPUs (Intel Xeon).", "Our DFT code, r²SCAN single point with band energies (10 atoms, 120 k-points, bands at 4 k-points): 4 s on 4 vCPUs (AMD EPYC).", "Our DFT code, r²SCAN DFPT Γ-point phonons, permittivity and Born charges with their ground state (10 atoms, 60 k-points, further k-points of its own for the field's response): 21 s on 16 vCPUs (AMD EPYC).", "pydefect, finite-size charge corrections, 20 runs: 2 to 6 s each on 4 vCPUs, summing to 60 s.", "Its runs, timed or not, include those on the perfect crystal, and any on an element, but not those behind its hull of competing phases."]}}